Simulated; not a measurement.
{"formula": "K3Ac2BiS6", "space_group": "C2/m", "property": "Bader charges", "method": {"name": "r²SCAN+rVV10, with Bader's analysis of the density", "program": "our DFT code", "known_error": "In our tests on over 100 crystals, our DFT code's and VASP's mean charges of an element differed by 0.01 e in the median, and by about 0.3 e at most, in perchlorates, where our DFT code's match a calculation with all the electrons."}, "notes": ["A Bader charge is not an oxidation state: in a salt it's usually smaller, and in an alloy it also counts how the atoms share the space.", "Our own script averages the atoms' charges, and gives any maximum of the density on a bond between two like atoms of a non-metal or metalloid to those atoms.", "The values leave out spin–orbit coupling.", "The remaining notes are on the crystal's structure and ground state.", "Without spin–orbit coupling, the gap in r²SCAN+rVV10 of a compound of Pb, Bi or Po can be far wider than the real one, as it is in PbTe and Bi₂Te₃.", "With spin–orbit coupling a gap in r²SCAN+rVV10 is usually too narrow, so it needn't be nearer the real one than the gap without."], "structure": {"cell": {"a": 7.462, "b": 12.924, "c": 7.721, "beta": 108.79}, "sites": [["K", "2a", 0, 0, 0], ["K", "4g", 0, 0.3349, 0], ["Bi", "2d", 0, 0.5, 0.5], ["Ac", "4h", 0, 0.1668, 0.5], ["S", "4i", 0.2503, 0, 0.716], ["S", "8j", 0.2333, 0.3391, 0.7174]], "relaxed_in": "r²SCAN+rVV10", "starting_structure": "a calculated one from the Alexandria database"}, "values": {"mean_charges_e": {"K": 0.81, "Bi": 1.37, "Ac": 2.06, "S": -1.32}, "mean_basin_volumes_Å3": {"K": 21.5, "Bi": 22.9, "Ac": 25.0, "S": 35.8}}, "ground_state": {"method": "r²SCAN+rVV10", "program": "our DFT code", "energy_above_hull_meV_per_atom": 3, "magnetic_order": "none"}, "run_times": {"this_property": ["Our DFT code, r²SCAN+rVV10 single point with Bader charges (12 atoms, 5×5×5 k-mesh): 14 s on 16 vCPUs (AMD EPYC)."]}}